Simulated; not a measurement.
{"material": "amorphous As₁₈Se₈₂", "nominal_atomic_percent": {"As": 18.0, "Se": 82.0}, "how_its_cells_were_made": "A learned potential (a NEP) cooled 6 melts of about 100 atoms (starting temperature 1200 K) at 0.7 K/ps, under 0.3 GPa, and another, PET-MAD, annealed them. VASP, in r²SCAN+rVV10 without spin, then relaxed each glass's atoms and volume at 0 K. The melts were cooled under a load, which was chosen to bring six trial glasses near their measured densities. So fast a quench leaves more disorder than a real glass has, and the composition may really crystallise or unmix.", "cell": "Number 6 of 6. One cell's values scatter about the glass's.", "atoms_in_the_cell": {"As": 18, "Se": 82}, "structure": {"method": "A learned potential's quench, last relaxed in r²SCAN+rVV10 by our DFT code.", "cubic_cell_side_angstrom": 14.462, "positions_angstrom": {"As": [[6.55, 5.94, 9.27], [10.95, 5.55, 13.97], [13.92, 5.22, 11.91], [8.37, 2.9, 13.81], [13.78, 10.61, 14.35], [3.27, 10.66, 11.54], [0.12, 11.69, 9.75], [12.44, 0.09, 2.76], [2.33, 14.18, 8.39], [12.37, 13.69, 13.59], [0.02, 7.38, 6.59], [12.39, 11.99, 5.09], [8.85, 14.32, 12.0], [5.73, 3.64, 3.33], [12.51, 5.03, 5.15], [6.89, 12.61, 2.05], [8.94, 12.28, 4.78], [0.24, 7.65, 1.29]], "Se": [[5.71, 8.76, 6.98], [9.37, 12.84, 7.07], [3.28, 9.08, 13.42], [6.86, 12.08, 10.31], [4.12, 7.96, 8.47], [10.07, 14.19, 14.11], [1.15, 13.71, 12.06], [0.4, 5.18, 5.5], [7.94, 1.45, 8.1], [14.12, 11.9, 6.72], [1.01, 2.4, 2.08], [12.22, 11.45, 12.72], [9.08, 10.6, 0.18], [3.25, 12.74, 12.77], [3.2, 11.03, 4.93], [5.68, 2.59, 10.17], [3.68, 2.88, 8.81], [10.44, 8.24, 11.49], [5.73, 5.76, 4.52], [3.21, 12.32, 2.95], [12.3, 2.49, 2.61], [6.62, 12.9, 4.45], [4.86, 6.92, 2.69], [2.02, 6.08, 0.6], [3.99, 2.29, 4.3], [10.66, 13.79, 10.48], [8.33, 7.65, 2.39], [9.12, 3.89, 3.74], [0.0, 8.79, 4.66], [5.05, 0.41, 10.65], [7.06, 9.86, 13.55], [3.24, 1.69, 2.13], [7.42, 2.51, 4.62], [2.34, 8.94, 4.3], [8.56, 5.29, 13.74], [8.78, 4.97, 9.37], [6.5, 7.25, 11.31], [13.49, 10.13, 8.18], [2.86, 7.31, 11.91], [7.59, 7.36, 7.65], [1.13, 3.96, 10.71], [11.89, 3.16, 6.61], [11.3, 5.89, 1.9], [8.78, 9.93, 5.39], [1.14, 1.19, 13.4], [5.76, 0.71, 13.85], [7.75, 10.04, 9.7], [2.88, 6.25, 7.38], [2.33, 11.8, 8.66], [2.69, 5.85, 2.82], [5.95, 3.03, 13.95], [11.55, 7.12, 9.68], [9.84, 0.65, 6.76], [4.76, 5.94, 12.2], [2.38, 2.94, 12.41], [13.93, 11.78, 3.16], [9.98, 10.33, 10.58], [12.09, 7.09, 6.4], [13.6, 5.53, 1.56], [6.21, 11.83, 12.75], [4.84, 11.35, 1.59], [10.01, 2.49, 2.07], [13.76, 2.64, 7.91], [1.61, 14.43, 6.11], [13.49, 8.28, 13.77], [4.82, 14.27, 7.94], [0.33, 0.06, 2.39], [8.69, 2.24, 11.5], [11.71, 3.28, 13.56], [13.83, 6.96, 10.17], [7.39, 9.39, 3.52], [12.46, 0.42, 11.51], [12.34, 10.53, 1.89], [12.4, 14.39, 5.18], [11.9, 4.04, 11.34], [4.24, 4.35, 7.1], [9.96, 8.56, 0.76], [5.5, 12.19, 7.5], [6.26, 0.42, 1.76], [0.9, 10.16, 11.43], [8.13, 3.69, 7.44], [1.05, 2.28, 6.38]]}}, "density": {"method": "The volume that VASP's r²SCAN+rVV10 gave after the learned potential's quench.", "known_error": "It was about 4% under the measured density in 32 chalcogenide glasses and films.", "g_per_cm3": 4.3}, "thermal_conductivity": {"method": "Calculated by the harmonic theory of Allen and Feldman, in r²SCAN+rVV10 without spin, by our plane-wave PAW DFT code. That relaxed the cell's atoms again at its volume, to 0.003 eV/Å, and found its force constants by perturbation theory, at 300 eV and Γ. They were interpolated to 4×4×4 wavevectors, with the long-ranged forces of the Born charges. A mode's diffusivity sums its couplings to the others by the heat flux, and we gave that sum's delta function a Gaussian's standard deviation of 0.35 meV, which is four spacings of the lower half of the modes. The modes have Bose–Einstein statistics, and the structure is frozen at every temperature. Anharmonicity, the long free paths of sound waves, any electrons' heat and a film's interfaces are left out.", "known_error": "It usually reads low, and it failed its check on changes. For about 35 chalcogenide glasses and films at room temperature, it gave a median of about 0.75 of the measured value, and 0.6 to 1.15 for eight in ten. Most bulk selenides read about 0.7, as did Ge₂Sb₂Te₅, the best-measured film, while one laboratory's films and two Te-rich glasses mostly read high. It followed the changes among bulk Ge–Ga–Se glasses, but among like tellurides it did worse than assuming none. Other temperatures are unchecked, and many such glasses soften or crystallise below 600 K.", "at_300_k_w_per_m_k": 0.148, "along_x_y_and_z_at_300_k_w_per_m_k": [0.152, 0.171, 0.121], "by_temperature_w_per_m_k": {"100 K": 0.136, "150 K": 0.143, "200 K": 0.146, "250 K": 0.147, "300 K": 0.148, "400 K": 0.149, "500 K": 0.15, "600 K": 0.15}}, "dielectric_response": {"method": "Perturbation theory in r²SCAN+rVV10 by our DFT code, on one shifted k-point, with the ions' part from the harmonic modes at Γ. One soft mode can dominate that part in a cell.", "known_error": "These weren't checked against measurements, and defect levels in a quenched cell's gap can inflate them. In 99 chalcogenide cells the electronic constant was a median 6% above that of a method in VASP, and the static one 9%. In this cell, the program warned that the k-points may be too few for this response.", "electronic_dielectric_constant": 8.27, "static_dielectric_constant": 10.8, "mean_born_charges_e": {"As": 1.67, "Se": -0.37}}, "run_times": ["r²SCAN+rVV10 relaxation, perturbation theory with a field and Allen–Feldman sums in our DFT code (100 atoms): 1,183 s on 16 vCPUs (AMD EPYC)."]}